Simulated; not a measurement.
{"formula": "K2Li4SbAs", "space_group": "Pmm2", "property": "refractive index and optical absorption", "method": {"name": "r²SCAN by independent particles, moved to HSE06's gap, without excitons, local fields, phonons or spin–orbit coupling", "program": "dft", "known_error": "In our tests on 54 crystals with direct gaps over 1.2 eV, it missed the refractive index measured below the gap by 3% on average, while Abbe numbers were about a quarter too high, and absorption near the edge was often only half the measured."}, "notes": ["If p, d or f levels of Sb form a band edge, spin–orbit coupling mixes them, which can brighten a weak or forbidden transition, though not one that parity forbids, and can shrink the spread between polarisations.", "The onsets share the error of HSE06's gap. In our tests on 150 semiconductors to which it gave 1 to 4 eV, HSE06 missed the measured gap by 0.3 eV on average, and was up to about 1 eV too narrow in ionic ones."], "caution": "Some of these results are doubtful; see the notes after them.", "structure": {"cell": {"a": 4.606, "b": 6.882, "c": 6.422}, "sites": [["K", "1a", 0, 0, 0], ["K", "1d", 0.5, 0.5, 0.2056], ["Li", "2g", 0, 0.1866, 0.4901], ["Li", "2h", 0.5, 0.2915, 0.6853], ["Sb", "1b", 0, 0.5, 0.7661], ["As", "1c", 0.5, 0, 0.4295]], "relaxed_in": "r²SCAN", "starting_structure": "a calculated one from the Open Quantum Materials Database"}, "values": {"refractive_index_at_long_wavelengths": 2.45, "electronic_permittivity": 6.01, "refractive_index_at_589_nm": 2.89, "refractive_index_at_589_nm_by_polarisation": {"along a": 2.73, "along b": 2.95, "along c": 2.99}, "birefringence_at_long_wavelengths": 0.04, "birefringence_at_589_nm": 0.258, "abbe_number": null, "onset_of_direct_absorption_at_1_per_μm_eV": 1.95, "onset_above_band_gap_eV": 0.65, "onset_of_direct_absorption_at_10_per_μm_eV": 2.64, "direct_absorption_at_589_nm_per_μm": 2.2, "efficiency_of_an_ideal_solar_cell_0.5_μm_thick_by_direct_absorption_percent": 20.2}, "ground_state": {"method": "r²SCAN", "program": "dft", "energy_above_hull_meV_per_atom": 24, "magnetic_order": "none"}, "notes_on_the_results": {"notes": ["Every transition is moved up by 0.13 eV, which makes the least direct gap 1.30 eV, as in HSE06. That is also its band gap.", "The transition across r²SCAN's least direct gap, at Γ, is weak: its Kane energy 2|p|²/m is 0.66 eV, as a mean over polarisations (2.0 along a, 0.00 along b and 0.00 along c). The first transition at that point whose mean Kane energy is 1 eV or more lies 0.64 eV higher.", "Direct absorption that is under 1 per μm, but can still matter in a thick piece, begins at the least direct gap of 1.30 eV.", "Some polarisation reaches 1 per μm at 1.38 eV, and at 2.30 eV all of them do, a spread of 0.91 eV. By axis, it is first reached at 1.38 eV along a, 1.93 eV along b and 2.30 eV along c.", "Up to 8 eV, the mean ε₂, smoothed by 0.1 eV, has peaks of 10 at 3.4 eV and 11 at 3.9 eV.", "Light of 589 nm lies above the direct gap, so the index there is the real part of a complex one, which we haven't tested and which can change fast with the wavelength. The mean index rises by 0.4409 from 656 to 486 nm, for an Abbe number of 4.3, which doesn't count, since the crystal absorbs at or near those wavelengths.", "Sunlight (AM1.5G) offers 35.9 mA/cm² above the band gap of 1.30 eV, of which a film 500 nm thick on a mirror, with no reflection at its front, absorbs 22.2. With only the radiative loss of a perfect absorber with that gap, a film's efficiency would be 20.2%.", "The remaining notes are on the crystal's structure and ground state.", "Without spin–orbit coupling, a narrow gap in r²SCAN of a compound of Sb, Te, Hg or Tl can be too wide as well as too narrow."]}, "run_times": {"this_property": ["HSE06 single point with band energies (8 atoms, 72 k-points, bands at 2 k-points): 19 s on 16 vCPUs (Intel Xeon).", "r²SCAN single point with independent-particle optics (8 atoms, 72 k-points, 68 bands, k·p interpolation between the k-points): 44 s on 4 vCPUs (Intel Xeon).", "r²SCAN single point with independent-particle optics (8 atoms, 72 k-points, 1 k-point for the optics, 13 empty bands): 20 s on 4 vCPUs (Intel Xeon).", "Together these used 9.3 vCPU-minutes."]}}